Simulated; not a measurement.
{"formula": "BaTeF6", "space_group": "Fdd2", "property": "core-level binding energy in X-ray photoemission", "of": {"line": "F 1s"}, "method": {"name": "HSE06 without the valence electrons' spin–orbit coupling, with a core electron taken out of one atom in a supercell of 32 atoms, and the valence electrons relaxed (ΔSCF)", "program": "dft", "known_error": "In our tests without moments, this calculation in HSE06 missed 25 measured lines of B to Ti by 0.45 eV on average, mostly on the low side."}, "notes": ["The hole leaves the supercell charged. The DFT code adds 1.06 eV for its periodic images, with the electrons' permittivity of 2.4 to 2.5 that it gives in r²SCAN.", "Counted from the valence band's top, an energy tells as much of that top as of the atom's charge, and a spectrum that is counted from the Fermi level would lie higher.", "The sites of F are numbered as the structure lists them, and a value without a site is the mean over its atoms.", "The energies are the calculation's own, with no measured line to set their scale. In the supercell, the DFT code's search for a lower state of the electrons was off. Satellites, vibrations and surfaces are left out.", "The remaining notes are on the crystal's structure and ground state.", "The gap of a halide in r²SCAN is typically 25 to 35% too narrow, by our tests.", "With spin–orbit coupling a gap in r²SCAN is usually too narrow, so it needn't be nearer the real one than the gap without."], "caution": "The crystal's structure or ground state is in some doubt; see the notes after the results.", "structure": {"cell": {"a": 15.105, "b": 15.254, "c": 8.956}, "sites": [["Ba", "16b", 0.0766, 0.116, 0], ["Te", "16b", 0.1061, 0.1433, 0.5613], ["F", "16b", 0.0053, 0.1584, 0.7067], ["F", "16b", 0.0186, 0.3932, 0.7512], ["F", "16b", 0.0848, 0.2657, 0.4949], ["F", "16b", 0.0831, 0.4482, 0.4594], ["F", "16b", 0.0901, 0.4572, 0.9697], ["F", "16b", 0.1096, 0.2992, 0.9553]], "relaxed_in": "r²SCAN", "starting_structure": "a measured one from the Crystallography Open Database"}, "values": {"binding_energy_from_the_valence_band_top_eV": 680.38, "binding_energy_from_the_valence_band_top_by_site_eV": {"F1": 680.69, "F2": 680.72, "F3": 680.55, "F4": 678.43, "F5": 681.31, "F6": 680.59}, "counted_from": "the valence band's top"}, "ground_state": {"method": "r²SCAN", "program": "dft", "energy_above_hull_meV_per_atom": 0, "magnetic_order": "none"}, "notes_on_the_results": {"notes": ["The same calculation in plain r²SCAN gives a mean of 682.10 eV. Part of that difference is the core's own, and alike in all of the element's crystals.", "The remaining notes are on the crystal's structure and ground state.", "The ground state's band edges weren't searched for again with spin–orbit coupling, so its gap with that may be too wide."]}, "run_times": {"this_property": ["HSE06 single point (32 atoms, 2×2×2 k-mesh): 23 s on 16 vCPUs (AMD EPYC).", "r²SCAN DFPT permittivity and Born charges with their ground state (32 atoms, 3×3×3 k-mesh, further k-points of its own for the field's response): 33 s on 16 vCPUs (AMD EPYC).", "pydefect, image-charge correction: 2 s on 4 vCPUs (Intel Xeon).", "HSE06 ΔSCF core-level binding energy from a ground state and a spin-polarised core-hole run, 6 runs (32 atoms, 2×2×2 k-mesh): 8.0 to 9.4 min each on 16 vCPUs (AMD EPYC), summing to 51 min.", "r²SCAN single point (32 atoms, 2×2×2 k-mesh): 14 s on 4 vCPUs (AMD EPYC).", "r²SCAN ΔSCF core-level binding energy from a ground state and a spin-polarised core-hole run, 6 runs (32 atoms, 2×2×2 k-mesh): 29 to 37 s each on 16 vCPUs (AMD EPYC), summing to 3.4 min.", "Together these used 15 vCPU-hours."]}}